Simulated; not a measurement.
{"formula": "SnO", "space_group": "P4/nmm", "property": "a dopant's or impurity's charge states, levels and formation energy", "of": {"defect": "Cu on Sn's site"}, "series": ["Guests on Sn's site in SnO (P4/nmm)", "Cu on Sn's site in different crystals"], "results": {"r²SCAN+rVV10": {"method": {"name": "r²SCAN+rVV10 supercell at one k-point, searched from several starting structures in PBEsol, corrected for its size, and set against HSE06's band edges, with the energies of the states that are stable or nearly so from a larger supercell of 100 atoms at four k-points", "program": "VASP 6.6.1 for the supercells and the alignment of the band edges, and our DFT code for the host's permittivities, gap in HSE06 and competing phases, with our own scripts for the search, the relaxations and the size correction", "known_error": "As it's run here, against 45 measured levels of 3d metals on a site (19 in Si or Ge), this method was 0.21 eV off on average, or 17% of the gap (101% at worst), and mostly too high, where guessing mid-gap is 24% off. Any that it didn't find in the gap (8) count as at its edge. That missed our pass mark, since it often mistook the change from one guest to another. As it's run here, 30 levels of 3d metals were 0.19 eV from measured ones on average, or 22% of their mean depth, and mostly too high. Any that it didn't find in the gap (1) count as at its edge. For impurities of all sorts it missed our pass mark in Ge, since it lacked over a fifth of the levels and it often mistook the change from one guest to another: 29 levels were 24% of the gap off on average, and mostly too high. The tests of the method as it's run here weren't blind: the calculation, and our rules for which values count, were refined after results on those cases had been seen, though nothing was fitted to them. With earlier builds and no larger supercell, a blind test passed our mark on 28 levels of Ti to Cu, nearly all in tetrahedral semiconductors, whose depths were 0.18 eV from measured ones on average (21% of the mean depth), though both in gaps of over 3.5 eV were 0.8 eV too high. Localised holes have come out as much as 0.8 eV too deep, which for Zn in Ga₂O₃ was 108% of the measured depth. Formation energies were checked only for 8 interstitial 3d metals in Si, and were 0.43 eV (16%) from measured ones on average, and mostly too low.", "formation_energies": "They are VASP's, all raised by 0.03 eV, which is our DFT code's difference from it on single points at a charge of −1, each with its own elements. That is because VASP's PAW files here are lighter."}, "values": {"host_band_gap_in_HSE06_eV": 0.27, "stable_charges": [0], "further_charges_may_be_stable": true, "transition_levels": [], "formation_energy_with_fermi_level_at_valence_band_top_eV": {"0": 1.58, "-1": 2.06}, "formation_energy_with_fermi_level_in_mid_gap_eV": 1.58, "growth_for_these_energies": {"favours_the_defect": "most", "chemical_potentials_from_elements_at_0_K_eV": {"Cu": -0.03, "Sn": 0.0}, "in_equilibrium_with": ["the phases into which the crystal would decompose, in its place", "elemental Sn", "solid CuSn from the Materials Project"]}, "unpaired_electrons": {"0": 1}}, "second_code": {"method": "Our DFT code repeated the stable states in r²SCAN+rVV10 as single points on VASP's structures and spins, with its own PAW files and its own energies of the elements. It then searched each for a lower electronic state, with the spin free and the atoms held. The structures, the band edges, any change in a larger supercell and any hydrogen-like estimate are taken from the first calculation, so those aren't checked. For a localised carrier only the closed shell at its structure was repeated, since its energy is taken from that.", "formation_energy_from_the_elements_in_mid_gap": {"VASP_eV": 1.52, "dft_eV": 1.55, "difference_as_percent": 1.7}, "search_by_charge": {}}}, "HSE06": {"method": {"name": "HSE06 supercell at one k-point, with the atoms relaxed from where r²SCAN+rVV10 left them after a search in PBEsol, and corrected for its size, with r²SCAN+rVV10's changes of energy in a larger supercell of 100 atoms at four k-points", "program": "Our DFT code, after the semilocal runs in VASP 6.6.1, with our own scripts for the search, the relaxations and the size correction", "known_error": "As it's run here, against 45 measured levels of 3d metals on a site (19 in Si or Ge), this method was 0.18 eV off on average, or 16% of the gap (101% at worst), where guessing mid-gap is 24% off. Any that it didn't find in the gap (7) count as at its edge. That missed our pass mark, since it often mistook the change from one guest to another. As it's run here, 30 levels of 3d metals were 0.18 eV from measured ones on average, or 21% of their mean depth. Any that it didn't find in the gap (5) count as at its edge. For impurities of all sorts it missed our pass mark in Ge, since it lacked over a fifth of the levels and it often mistook the change from one guest to another: 30 levels were 24% of the gap off on average, and mostly too high. The tests of the method as it's run here weren't blind: the calculation, and our rules for which values count, were refined after results on those cases had been seen, though nothing was fitted to them. It usually binds a localised hole less deeply than the study in r²SCAN does."}, "values": {"host_band_gap_eV": 0.33, "stable_charges": [0, -1], "further_charges_may_be_stable": true, "transition_levels": [{"charges": "0/-1", "above_valence_band_eV": null, "below_conduction_band_eV": null}]}}, "DD-RSH-CAM": {"method": {"name": "DD-RSH-CAM supercell at one k-point, with the atoms relaxed from where r²SCAN+rVV10 left them after a search in PBEsol, and corrected for its size, with r²SCAN+rVV10's changes of energy in a larger supercell of 100 atoms at four k-points", "program": "Our DFT code, after the semilocal runs in VASP 6.6.1, with our own scripts for the search, the relaxations and the size correction", "known_error": "As it's run here, against 42 measured levels of 3d metals on a site (19 in Si or Ge), this method was 0.23 eV off on average, or 19% of the gap (89% at worst), where guessing mid-gap is 24% off. Any that it didn't find in the gap (7) count as at its edge. That missed our pass mark, since it often mistook the change from one guest to another. It gave no value for 3 more. As it's run here, 27 levels of 3d metals were 0.44 eV from measured ones on average, or 51% of their mean depth. We count that as a miss. Any that it didn't find in the gap (7) count as at its edge. It gave no value for 3 more, which may be the harder ones. For impurities of all sorts it missed our pass mark in Ge, since it lacked over a fifth of the levels and it often mistook the change from one guest to another: 30 levels were 23% of the gap off on average, and mostly too high. The tests of the method as it's run here weren't blind: the calculation, and our rules for which values count, were refined after results on those cases had been seen, though nothing was fitted to them. Localised holes have come out over 1 eV too deep, which for Li in MgO is over 150% of the measured depth."}, "values": {"host_band_gap_eV": 0.56, "stable_charges": [0], "further_charges_may_be_stable": true, "transition_levels": []}}}, "agreement": "The functionals r²SCAN+rVV10, HSE06 and DD-RSH-CAM disagree on whether this defect can turn negative (an acceptor level): in r²SCAN+rVV10 and DD-RSH-CAM it is stable at a charge of 0; in HSE06 at 0 and −1. A level counts here however deep it is, and needn't dope the crystal. Further charges may be stable in each. No level has a value in two of them. Levels that aren't settled in HSE06 are left out of this comparison, and may differ more. These results aren't independent: the hybrids start from r²SCAN+rVV10's structures and spins, or from each other's, and try no other charge, and r²SCAN+rVV10 takes HSE06's band edges.", "formation_energy_from_the_elements_in_mid_gap": {"about": "The guest comes from its element at 0 K, and any atom that it replaces returns to its own, so no compound limits their chemical potentials. The Fermi level is in the middle of HSE06's gap, and each method has its own lowest charge there. The elements have r²SCAN's structures and magnetic orders in each method, but for weak moments and moves worth under 0.05 eV, and any change that r²SCAN found in a larger supercell is added in each. Unless it's noted otherwise, the r²SCAN and rev-vdW-DF2 values are VASP's, shifted by our DFT code's difference from it on single points in r²SCAN. The HSE06 value comes from the same code and supercells as its levels, with no dispersion forces. The rev-vdW-DF2 value comes from single points in VASP on r²SCAN's structures and spins, at each charge within 0.5 eV of the lowest in r²SCAN. HSE06's and rev-vdW-DF2's formation energies haven't been checked against measurements.", "r²SCAN+rVV10": {"program": "VASP, shifted towards our DFT code", "charge": 0, "energy_eV": 1.55}, "HSE06": {"no_value": "It isn't settled in this method."}, "rev-vdW-DF2": {"no_value": "In r²SCAN the state in mid-gap has a localised carrier that this functional isn't expected to hold, so it wasn't run."}}, "explaining_quantities": {"about": "These are for the first supercell, and the charges that came out stable, except those whose energy is only an estimate. Each functional relaxes from the last one's structure, and stops once it's predicted to gain under 8 meV more (16 in r²SCAN, after its first step), so distances may be a few hundredths of an Å off its own minimum, or still the last one's. One k-point can split bonds that should be equal, by as much as 6% for a soft centre in a narrow gap, and so a splitting of that size doesn't show a real distortion. A guest's move off its site may be false too. Orbitals are Kohn–Sham ones at the supercell's one k-point, which misses the band edges, and count from that functional's own valence-band top with no correction for the cell's charge, so they aren't transition levels. The nearest atoms needn't all be bonded.", "host_band_edges_on_r²SCAN+rVV10's_structure_with_the_mean_potentials_aligned": {"r²SCAN+rVV10": {"valence_band_top_eV": 0.0, "conduction_band_bottom_eV": 0.03}, "HSE06": {"valence_band_top_eV": -0.16, "conduction_band_bottom_eV": 0.11}}, "host_static_permittivity_in_r²SCAN_principal_values": [12.6, 22.2, 22.2], "r²SCAN+rVV10": {"moments_and_shares": "within VASP's atomic spheres", "nearest_atoms_of_the_replaced_atom_Å": {"O": [2.22, 2.22, 2.22, 2.22]}, "by_charge": {"0": {"nearest_atoms_Å": {"O": [1.99, 1.99, 2.02, 2.02]}, "guest_off_its_site_Å": 0.77, "largest_move_of_a_host_atom_Å": 0.1, "percent_of_the_trapped_carrier_on_the_guest": 76}}}, "HSE06": {"moments_and_shares": "Hirshfeld's and Voronoi's, in our DFT code", "nearest_atoms_of_the_replaced_atom_Å": {"O": [2.21, 2.21, 2.21, 2.21]}, "by_charge": {"-1": {"is_settled": false, "nearest_atoms_Å": {"O": [2.14, 2.14, 2.15, 2.16]}, "guest_off_its_site_Å": 0.4, "largest_move_of_a_host_atom_Å": 0.13, "the_cell's_moment_μB": 0, "highest_filled_orbital": {"eV": -0.3, "percent_on_the_guest": 2}, "lowest_empty_orbital": {"eV": 1.42, "percent_on_the_guest": 7}}}}, "DD-RSH-CAM": {"moments_and_shares": "Hirshfeld's and Voronoi's, in our DFT code", "nearest_atoms_of_the_replaced_atom_Å": {"O": [2.2, 2.2, 2.2, 2.2]}, "by_charge": {"0": {"nearest_atoms_Å": {"O": [1.94, 1.94, 1.95, 1.95]}, "guest_off_its_site_Å": 0.82, "largest_move_of_a_host_atom_Å": 0.07, "the_cell's_moment_μB": 1, "moment_on_the_guest_μB": 0.83, "highest_filled_orbital": {"eV": -0.36, "percent_on_the_guest": 1}, "lowest_empty_orbital": {"eV": 1.62, "percent_on_the_guest": 4}}}}}, "structure": {"host": {"relaxed_in": "r²SCAN+rVV10", "relaxed_by": "our DFT code", "origin_choice": 2, "cell": {"a": 3.795, "c": 4.767}, "sites": [["Sn", "2c", 0.25, 0.25, 0.2403], ["O", "2a", 0.75, 0.25, 0]], "starting_structure": "a measured one from the Crystallography Open Database"}, "defect_in_r²SCAN+rVV10": {"supercell_vectors_Å": [[7.589, -3.795, 4.767], [3.795, 7.589, -4.767], [-3.795, 7.589, 4.767]], "the_16_nearest_atoms_from_the_guest_by_charge_Å": {"0": [["O", -1.94, -0.01, -0.42], ["O", 1.94, 0.0, -0.44], ["O", 0.01, 1.97, -0.45], ["O", 0.01, -1.98, -0.44], ["Sn", -1.92, 1.91, -1.54], ["Sn", 1.92, 1.92, -1.54], ["Sn", 1.91, -1.92, -1.54], ["Sn", -1.92, -1.94, -1.52], ["Sn", 3.74, 0.0, 0.78], ["Sn", -3.75, 0.0, 0.79], ["Sn", 0.0, 3.77, 0.74], ["Sn", 0.01, -3.78, 0.76], ["Sn", -0.03, -0.02, -4.03], ["Sn", 1.87, 1.85, 3.21], ["Sn", -1.89, 1.85, 3.24], ["Sn", -1.88, -1.87, 3.25]]}}}, "notes": {"on all the methods": ["Charges from +1 to −3 were calculated, in a supercell of 48 atoms whose images lie 9.7 Å apart. There, at one mean-value k-point, away from Γ, VASP relaxed 23 defect structures with PBEsol, and then, with r²SCAN+rVV10, the best at each charge that the defect held. A relaxation stops, often at its first step in the second functional, once it is predicted to gain under 4 meV more in the first or 8 meV in the second (16 after its first step), and that gain is counted. One that runs out of steps may have up to 50 meV left. The size correction (after Kumagai and Oba) uses a static permittivity of 13 to 22 by axis. That permittivity may not be converged. Of the structures in PBEsol, 4 began from random distortions, at a charge of −1. Where PBEsol left other forms near the best there, the lowest few were relaxed in r²SCAN+rVV10 too. Last, four in PBEsol began from the best structure of a nearby charge. That stage found no clearly lower state that is counted.", "Only the nearest neighbours are listed, so longer bonds may be left out.", "Every value leaves out spin–orbit coupling.", "The host was relaxed with its symmetry kept. On a coarser k-mesh that both codes took, VASP's gap with the supercell's PAW files differs from our DFT code's in HSE06 by +0.017 eV (+6.2%), and in DD-RSH-CAM by +0.030 eV (+8.4%).", "DD-RSH-CAM's share of exact exchange comes from the electronic permittivity in r²SCAN, and wasn't made self-consistent. Fitted to the screening in the random-phase approximation on r²SCAN's bands, its inverse range is 1.30 Å⁻¹.", "The search can still miss a lower structure. In 91 settled defects of a random sample, twelve further random starting structures at each charge that they held lowered the least energy at some Fermi level by over 0.1 eV in 11, in r²SCAN's first supercell. The median of those falls was 0.4 eV (17% of the gap), and the largest 1.9 eV. Counting unstable charges too, 27 of 424 states fell by over 0.1 eV. This record's values include no such further random structures.", "To scale any error here, 0.1 eV is 37% of this crystal's gap in HSE06. The tests and other runs of ours that the methods' notes cite mostly used earlier builds of the programs."], "on r²SCAN+rVV10": ["Aligned by the mean electrostatic potential, HSE06's valence-band top lies 0.16 eV below r²SCAN+rVV10's, and its conduction-band bottom 0.08 eV above r²SCAN+rVV10's, whose gap is 0.03 eV with the supercell's settings. Since its bands meet or nearly do, r²SCAN+rVV10's edges needn't be the same states as HSE06's, so whatever rests on them is rough. Unless it is said below, a deep level stays put while those edges move, so its depth changes by that edge's shift.", "With r²SCAN+rVV10, VASP also relaxed the states that are stable or nearly so in a larger supercell, of 100 atoms whose images lie 12.3 Å apart, and corrected them likewise. That changed their energies by +0.03 eV at 0, +0.30 eV at 0 with the hole trapped and +0.04 eV at −1. In that cell they and the perfect crystal were last relaxed with four k-points in place of one, which by itself changed their energies by up to 0.03 eV, except that a state with a trapped or a widely spread carrier kept one, and takes that change from a state without it. The results include those changes, while the structures are the first cell's. Any other charge takes the change of the nearest one that was repeated without a trapped carrier. Counting from the valence-band top, the first cell alone gave no level in the gap. A still larger cell might move the formation energy by up to as much again, either way.", "The defect is neutral at every Fermi level, with no level in the gap. It isn't known whether the defect can turn positive, since no starting structure put a second hole into the first one's distortion. No negative state was found to be stable in the gap (though the crossing (0/−1) lies only 0.21 eV inside the conduction band).", "At a charge of −1, it has 4 O at 2.07 to 2.10 Å, where Sn had 4 O at 2.22 Å, and lies 0.4 Å off the site. At a charge of 0 the defect has the localised hole. 76% of its orbital is on one Cu. The Cu's 4 bonds to O, of 2.07 to 2.10 Å, shorten by between 0.05 and 0.11 Å. The Cu moves 0.28 Å relative to those neighbours.", "These energies put the crystal 40 meV per atom above its competing phases of other formulas, so it is taken as level with them, which narrows the chemical potentials' range or fixes them.", "Where Cu has a partly filled d or f shell, its levels are less sure, since r²SCAN misplaces such a shell.", "With the Fermi level at the valence-band top, the formation energy is 6.07 eV at a charge of +1, 3.21 eV at −2 and 4.03 eV at −3. By these runs those charges are never stable, and in a larger cell the defect may not keep them.", "O₂ is taken as no richer than at 1000 K and 1 bar, and all else is at 0 K.", "The chemical potentials rest on energies at 0 K in r²SCAN+rVV10, by our DFT code, of the elements, the host and any competing phases, each relaxed within its symmetry and searched for lower magnetic states in small cells. Those phases were picked from lists of known and predicted crystals by earlier calculations and learned potentials' estimates, so one may have been missed. Unmeasured cells that seem to be only the host with a little of the guest weren't counted."], "on HSE06": ["Our DFT code then relaxed the perfect cell and six of the defect's structures in HSE06, on the same lattice but without dispersion forces. The perfect cell's atoms moved by up to 0.02 Å, which gained 0.05 eV, and the defect's structures were given the same moves beforehand. The valence-band top and the gap of 0.33 eV are HSE06's by our DFT code for the crystal's own cell, whose atoms were relaxed likewise, but on a k-mesh and with its symmetry kept. That widened the gap by 0.06 eV.", "At each structure's end our DFT code searched for a lower electronic state, with the net spin free. The atoms were held in that search, so it can miss a state that is lower only once they have moved. For the states that count it found none more than 0.03 eV lower.", "With r²SCAN+rVV10, VASP also relaxed the states that are stable or nearly so in a larger supercell, of 100 atoms whose images lie 12.3 Å apart, and corrected them likewise. That changed their energies by +0.30 eV at 0 and +0.04 eV at −1. In that cell they and the perfect crystal were last relaxed with four k-points in place of one, which by itself changed their energies by up to 0.03 eV, except that a state with a trapped or a widely spread carrier kept one, and takes that change from a state without it. HSE06 wasn't run in that cell, and its energies at those charges are given the same changes. Any other charge takes the change of the nearest one that was repeated without a trapped carrier. Where its own hole is spread and not trapped, that state takes the change of the one without it.", "As the Fermi level rises through the gap, the defect's charge goes from 0 to −1. (0/−1) isn't settled: at a charge of 0, the study in r²SCAN, with self-interaction taken out, traps its hole, and the hybrid binds it less than that study does, and by under 0.6 eV if at all, starting from a structure from that study. It isn't known whether the defect can turn positive.", "Counting from the valence-band top, the study from r²SCAN+rVV10's energies, in HSE06's gap of 0.27 eV on r²SCAN's structure, has no level in the gap. That study's energy at a charge of 0 isn't plain r²SCAN's, whose self-interaction tends to spread a carrier. The trapped hole's energy is taken from its orbital, as calculated in the same structure without that carrier.", "At a charge of −1, it has 4 O at 2.15 Å, where Sn had 4 O at 2.21 Å, and lies 0.4 Å off the site.", "The defect's own relaxation in HSE06 gained 0.07 eV at +1, 0.05 eV at −1, 0.04 eV at −2 and 0.17 eV at −3. With self-interaction taken out, the study in r²SCAN traps a hole 0.48 eV from the valence-band top, at a charge of 0. Methods can differ by half an eV or more on such a carrier, even on one structure.", "Where Cu has a partly filled d or f shell, its levels are less sure, since its starting structures and spins come from semilocal functionals, and a hybrid too can misplace such a shell.", "These further numbers aren't settled. A state at a charge of 0 isn't counted, since a carrier is bound less than in r²SCAN with its self-interaction taken out. If it is counted, then by HSE06's own states, at +1, 0, −1, −2 and −3, (0/−1) lies 0.01 eV above the valence-band top.", "No starting structure put a second hole into the first one's distortion, so a state with two may lie lower than any here, which would deepen its level or add one."], "on DD-RSH-CAM": ["Our DFT code then relaxed the perfect cell and six of the defect's structures in DD-RSH-CAM, on the same lattice but without dispersion forces. The perfect cell's atoms moved by up to 0.03 Å, which gained 0.26 eV, and the defect's structures were given the same moves beforehand. The valence-band top and the gap of 0.56 eV are DD-RSH-CAM's by our DFT code for the crystal's own cell, whose atoms were relaxed likewise, but on a k-mesh and with its symmetry kept. That widened the gap by 0.20 eV. DD-RSH-CAM's share of exact exchange falls from 100% at short range to 13% at long range, which is the inverse of the crystal's electronic permittivity, and is half way between at 0.4 Å.", "At each structure's end our DFT code searched for a lower electronic state, with the net spin free. The atoms were held in that search, so it can miss a state that is lower only once they have moved. For the states that count it found none more than 0.03 eV lower.", "With r²SCAN+rVV10, VASP also relaxed the states that are stable or nearly so in a larger supercell, of 100 atoms whose images lie 12.3 Å apart, and corrected them likewise. That changed their energies by +0.30 eV at 0 and +0.04 eV at −1. In that cell they and the perfect crystal were last relaxed with four k-points in place of one, which by itself changed their energies by up to 0.03 eV, except that a state with a trapped or a widely spread carrier kept one, and takes that change from a state without it. DD-RSH-CAM wasn't run in that cell, and its energies at those charges are given the same changes. Any other charge takes the change of the nearest one that was repeated without a trapped carrier. Where its own hole is spread and not trapped, that state takes the change of the one without it.", "The defect is neutral at every Fermi level, with no level found in the gap. No positive state was found to be stable in the gap (but no starting structure put a second hole into the first one's distortion). No negative state was found to be stable in the gap (though the crossing (0/−1) lies only 0.27 eV inside the conduction band).", "Counting from the valence-band top, the study from r²SCAN+rVV10's energies, in HSE06's gap of 0.3 eV, has no level in the gap. That study's energy at a charge of 0 isn't plain r²SCAN's, whose self-interaction tends to spread a carrier. The trapped hole's energy is taken from its orbital, as calculated in the same structure without that carrier.", "At a charge of 0, with one unpaired electron and 83% of the atoms' spin on one Cu, it has 4 O at 1.94 Å, where Sn had 4 O at 2.20 Å, and lies 0.8 Å off the site.", "At a charge of −1 it can rearrange, but the best such structure that was found misses being stable by 0.27 eV where it comes nearest: it has 4 O at 2.18 Å, where Sn had 4 O at 2.20 Å, and lies 0.3 Å off the site.", "The defect's own relaxation in DD-RSH-CAM gained 0.20 eV at +1, 0.04 eV at 0, 0.11 eV at −1, 0.09 eV at −2 and 0.19 eV at −3. With self-interaction taken out, the study in r²SCAN traps a hole 0.48 eV from the valence-band top, at a charge of 0. Methods can differ by half an eV or more on such a carrier, even on one structure.", "Where Cu has a partly filled d or f shell, its levels are less sure, since its starting structures and spins come from semilocal functionals, and a hybrid too can misplace such a shell.", "In our tests on oxides of Zn, Cd or main-group metals, DD-RSH-CAM's gap was usually wider than the measured one, in nine of them by 0.7 eV on average. So this gap may be too wide, and levels may lie nearer one edge or both than is given."]}, "run_times": ["HSE06 single point, with a search for lower states, in our DFT code (48 atoms): 163 s on 8 vCPUs (AMD EPYC).", "HSE06 relaxation, with a search for lower states, in our DFT code, 7 runs (48 atoms): 127 to 1,251 s each on 8 vCPUs (AMD EPYC, Intel Xeon).", "HSE06 band edges of the host in our DFT code (4 atoms): 5 s on 16 vCPUs (AMD EPYC).", "HSE06 relaxation of the host's own cell in our DFT code (4 atoms): 30 s on 8 vCPUs (Intel Xeon).", "HSE06 band edges of the host in our DFT code (4 atoms): 15 s on 8 vCPUs (AMD EPYC).", "DD-RSH-CAM single point, with a search for lower states, in our DFT code (48 atoms): 249 s on 8 vCPUs (AMD EPYC).", "DD-RSH-CAM relaxation, with a search for lower states, in our DFT code, 7 runs (48 atoms): 233 to 1,627 s each on 8 vCPUs (AMD EPYC, Intel Xeon).", "DD-RSH-CAM band edges of the host in our DFT code (4 atoms): 12 s on 16 vCPUs (AMD EPYC).", "DD-RSH-CAM relaxation of the host's own cell in our DFT code (4 atoms): 20 s on 8 vCPUs (AMD EPYC).", "DD-RSH-CAM band edges of the host in our DFT code (4 atoms): 45 s on 8 vCPUs (Intel Xeon).", "HSE06 single point of a reference in our DFT code, 2 runs (1 to 2 atoms): 22 to 38 s each on 8 vCPUs (AMD EPYC).", "r²SCAN+rVV10 single point, with a search for lower states, in our DFT code, 2 runs (48 atoms): 29 to 106 s each on 8 vCPUs (AMD EPYC, Intel Xeon).", "r²SCAN+rVV10 single point of a reference in our DFT code, 2 runs (1 to 2 atoms): 4 s each on 8 vCPUs (AMD EPYC, Intel Xeon)."]}